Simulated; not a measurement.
{"formula": "Sr2RhIr3Sn4", "space_group": "P-4m2", "property": "orbital make-up of the electronic states", "method": {"name": "r²SCAN, with Löwdin's projections of the states", "program": "our DFT code", "known_error": "In our tests on 61 crystals, our DFT code and VASP agreed within 0.05 eV on a centre and 1 point on a share nine times in ten, but another choice of orbitals often changes a share by 10 to 60% of itself, and typically moves a centre by 0.1 eV, or by 0.3 for an early metal's d and 0.7 for a metal's p."}, "notes": ["Our DFT code projects the states on free atoms' orbitals, made orthogonal by Löwdin's method, and our own script averages over energy, so counts and shares are approximate.", "A shell's centre is the mean energy of the middle 80% of its filled states, over all its element's atoms, and its marks are the means around their 10% and 90% points. Its count includes its share of the bonds, so a formally empty shell has one too.", "Energies are from the Fermi level, and states are counted down to −12 eV, or −17 for Sn 5s and Sn 5p. A shell may have gaps between its marks, so its centre is a mean and needn't be a level. Weight in a distant band can pull a mark far out, and the centre too.", "Densities of states are of both spins, and are converged to about 5%, except beside narrow peaks and in dips. Those at the Fermi level are averaged over about 0.1 eV, so beside a steep edge they take in its tail.", "The rest of the states lies in shells that aren't named, such as most elements' outer s, or in no orbital, as between the atoms. Most metals' empty p shells aren't projected on, so their neighbours' counts and shares take in part of that weight.", "The empty d shell of Sr is projected on for the shares, and not for the counts.", "The d shell of Sr is wide enough to take in part of the neighbours' states, so its weight at the Fermi level can be too high.", "These states are calculated without spin–orbit coupling, which would split Ir 5d and Sn 5p."], "values": {"filled_shells": {"Rh 4d": {"electrons_per_atom": 8.6, "centre_eV": -2.38, "lower_mark_eV": -4.1, "upper_mark_eV": -1.3}, "Ir 5d": {"electrons_per_atom": 8.3, "centre_eV": -2.52, "lower_mark_eV": -4.3, "upper_mark_eV": -1.2}, "Sn 5s": {"electrons_per_atom": 1.4, "centre_eV": -7.96, "lower_mark_eV": -9.7, "upper_mark_eV": -3.2}, "Sn 5p": {"electrons_per_atom": 2.8, "centre_eV": -3.42, "lower_mark_eV": -6.0, "upper_mark_eV": -0.8}}, "states_at_the_fermi_level_per_eV_per_atom": 0.49, "mean_states_per_eV_per_atom_in_ranges_from_the_fermi_level": {"−1.5 to 0 eV": 0.52, "−0.3 to 0 eV": 0.46, "0 to 0.3 eV": 0.55, "0 to 1.5 eV": 0.49}, "shares_at_the_fermi_level_percent": {"Sn 5p": 33, "Ir 5d": 32, "Sr 4d": 16, "Rh 4d": 8, "Sn 5s": 4, "the rest": 8}, "states_at_the_fermi_level_per_eV_per_atom_of_its_element": {"Sr 4d": 0.38, "Rh 4d": 0.37, "Ir 5d": 0.51, "Sn 5s": 0.047, "Sn 5p": 0.4}}, "structure": {"cell": {"a": 4.528, "c": 10.85}, "sites": [["Sr", "2g", 0, 0.5, 0.2448], ["Rh", "1a", 0, 0, 0], ["Ir", "1b", 0.5, 0.5, 0], ["Ir", "2g", 0, 0.5, 0.6308], ["Sn", "1c", 0.5, 0.5, 0.5], ["Sn", "1d", 0, 0, 0.5], ["Sn", "2g", 0, 0.5, 0.8745]], "relaxed_in": "r²SCAN", "starting_structure": "a calculated one from the Alexandria database"}, "ground_state": {"method": "r²SCAN", "program": "our DFT code", "energy_above_hull_meV_per_atom": 0, "magnetic_order": "none"}, "notes_on_the_results": {"notes": ["Within 1.5 eV of the Fermi level the density of states, per eV and atom and averaged over about 0.1 eV, is highest (1.23) at the lower end of that range. Within 1.5 eV of the Fermi level it is lowest (0.40) at −0.35 eV."]}, "run_times": {"this_property": ["Our DFT code, r²SCAN single point with density of states, 2 runs (10 atoms, 256 k-points, 1,350-point k-mesh for the density of states): 34 to 38 s each on 16 vCPUs (AMD EPYC).", "Of these, the runs added for the analysis of the shells (methods run: r²SCAN) used 10 vCPU-minutes.", "Of these, the runs added for the analysis of the Fermi level (methods run: r²SCAN) used 9.1 vCPU-minutes.", "A calculation may also rest on runs that weren't added for it."]}}